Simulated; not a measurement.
{"formula": "Sr5Sn2P6", "space_group": "Pbam", "property": "Seebeck coefficient against doping and temperature", "of": {"carriers": "electrons"}, "method": {"name": "Boltzmann equation at a constant relaxation time, on r²SCAN's bands with spin–orbit coupling and without rVV10", "program": "The DFT code and BoltzTraP2 26.3.1", "known_error": "In our tests on 18 doped crystals with gaps under 1 eV in r²SCAN, it missed 76 measured coefficients by 24 μV/K in the median, and nine in ten by under 100. Our checks add no k-points between the lines that a note describes, so a value can occasionally be off by several times what they show, above all where many bands cross near an edge, as in a supercell."}, "notes": ["Each mass is that of one parabolic band with as many electrons and the same conductivity or Seebeck coefficient. Those are of the electrons alone, and count the undoped crystal's own among them.", "The values without an axis are for grains of all orientations side by side.", "While one sign of carrier conducts, the coefficient depends on how the relaxation time changes with energy, and not on its length. The second set of values has scattering in proportion to the density of states, which in doped crystals missed measurements by more, nearly always falling short, and sometimes had the wrong sign.", "Doping only moves the Fermi level in the static crystal's bands, which is crude at 10²¹ per cm³. Phonon drag and polarons are left out, and whether the crystal can be so doped or so heated isn't calculated."], "caution": "Some of these results are doubtful; see the notes after them.", "values": {"net_doping_per_cm3": [1e+18, 1e+19, 1e+20, 1e+21], "seebeck_coefficient_microvolt_per_K": {"300 K": [-327, -153, -66, null], "600 K": [-444, -261, -127, null], "900 K": [-288, -330, -176, null]}, "seebeck_coefficient_with_scattering_by_density_of_states_microvolt_per_K": {"300 K": [-263, -93, -10, null], "600 K": [-358, -171, -42, null], "900 K": [-350, -232, -81, null]}, "seebeck_coefficient_by_axis_microvolt_per_K": {"a": {"300 K": [-308, -132, -33, null], "600 K": [-402, -214, -70, null], "900 K": [-302, -266, -105, null]}, "b": {"300 K": [-316, -141, -45, null], "600 K": [-415, -228, -79, null], "900 K": [-284, -276, -110, null]}, "c": {"300 K": [-337, -164, -76, null], "600 K": [-463, -280, -143, null], "900 K": [-286, -351, -193, null]}}, "conductivity_over_relaxation_time_1e18_per_ohm_m_s": {"300 K": [0.11, 1.0, 7.7, null], "600 K": [0.092, 0.89, 7.4, null], "900 K": [0.18, 0.8, 7.0, null]}, "conductivity_over_relaxation_time_by_axis_1e18_per_ohm_m_s": {"a": {"300 K": [0.06, 0.52, 2.3, null], "600 K": [0.041, 0.37, 2.0, null], "900 K": [0.057, 0.26, 1.6, null]}, "b": {"300 K": [0.076, 0.67, 3.8, null], "600 K": [0.056, 0.52, 3.2, null], "900 K": [0.085, 0.38, 2.6, null]}, "c": {"300 K": [0.19, 1.8, 17, null], "600 K": [0.18, 1.8, 17, null], "900 K": [0.4, 1.8, 17, null]}}, "undoped_seebeck_coefficient_microvolt_per_K": {"600 K": -201, "900 K": -170}, "undoped_seebeck_coefficient_with_scattering_by_density_of_states_microvolt_per_K": {"600 K": -535, "900 K": -358}, "undoped_seebeck_coefficient_by_axis_microvolt_per_K": {"a": {"600 K": -444, "900 K": -235}, "b": {"600 K": -379, "900 K": -196}, "c": {"600 K": -120, "900 K": -156}}, "undoped_conductivity_over_relaxation_time_1e18_per_ohm_m_s": {"600 K": 0.0097, "900 K": 0.15}, "undoped_conductivity_over_relaxation_time_by_axis_1e18_per_ohm_m_s": {"a": {"600 K": 0.0034, "900 K": 0.043}, "b": {"600 K": 0.0049, "900 K": 0.066}, "c": {"600 K": 0.021, "900 K": 0.33}}, "undoped_carriers_of_each_sign_per_cm3": {"600 K": 7.2e+16, "900 K": 1.3e+18}, "fermi_level_above_the_conduction_band_bottom_eV": {"300 K": [-0.03, 0.05, 0.21, null], "600 K": [-0.13, 0.0, 0.18, null], "900 K": [-0.21, -0.07, 0.15, null]}, "conductivity_mass_in_electron_masses": {"300 K": [0.26, 0.28, 0.36, null], "600 K": [0.31, 0.32, 0.38, null], "900 K": [0.35, 0.36, 0.4, null]}, "seebeck_mass_in_electron_masses": {"300 K": [0.27, 0.29, 0.49, null], "600 K": [0.35, 0.37, 0.52, null], "900 K": [0.45, 0.46, 0.56, null]}, "highest_power_factor_over_relaxation_time_1e10_W_per_m_K2_s": {"300 K": 4.5, "600 K": 14, "900 K": 25}, "doping_at_that_power_factor_per_cm3": {"300 K": 3e+20, "600 K": 2e+20, "900 K": 3e+20}, "seebeck_coefficient_at_that_power_factor_microvolt_per_K": {"300 K": -51, "600 K": -94, "900 K": -121}, "with_a_coefficient_of_at_least_100_microvolt_per_K": {"highest_power_factor_over_relaxation_time_1e10_W_per_m_K2_s": {"300 K": 2.6, "600 K": 14}, "doping_at_that_power_factor_per_cm3": {"300 K": 3e+19, "600 K": 2e+20}, "seebeck_coefficient_at_that_power_factor_microvolt_per_K": {"300 K": -100, "600 K": -100}}, "gap_of_these_bands_eV": 0.67}, "structure": {"cell": {"a": 12.171, "b": 13.851, "c": 4.128}, "sites": [["Sr", "2a", 0, 0, 0], ["Sr", "4g", 0.119, 0.2399, 0], ["Sr", "4g", 0.1266, 0.5698, 0], ["Sn", "4h", 0.2158, 0.8963, 0.5], ["P", "4g", 0.1349, 0.8069, 0], ["P", "4h", 0.0789, 0.3953, 0.5], ["P", "4h", 0.1711, 0.0748, 0.5]], "relaxed_in": "r²SCAN+rVV10", "starting_structure": "a calculated one from the Materials Project"}, "ground_state": {"method": "r²SCAN+rVV10", "program": "dft", "energy_above_hull_meV_per_atom": 0, "magnetic_order": "none"}, "notes_on_the_results": {"notes": ["The undoped crystal's own electrons and holes change the coefficient by 10 μV/K or more up to 10¹⁸ per cm³ at 900 K, and the second set's often at heavier doping and lower temperature too. Those values hang on the gap, and on giving electrons and holes the same relaxation time. r²SCAN usually makes a gap too narrow. HSE06 gives these bands a gap of 1.02 eV.", "The bands have a gap of 0.67 eV, against a gap of 0.67 eV without spin–orbit coupling.", "The sums count the calculated bands' states within 1.2 eV of the band edges, with BoltzTraP2's limit on the Fermi function's argument (fd._FD_XMAX) set to 60. For the second set, our script finds the mean squared velocity at each energy in bins of 0.005 meV, on up to eight randomly shifted k-meshes.", "BoltzTraP2 interpolated the bands from 266 k-points that symmetry leaves distinct, and misses further points near the edges by about 2 meV. The crystal's lattice planes lie up to 13.9 Å apart, so each k-point near a band edge was put on a line of 12 across the zone, at right angles to those planes. As a check, the sums were repeated with lines of half as many, and with a Fourier series that is smoother from one line to the next, each time with other random shifts. That changes the given tables of Seebeck coefficients and conductivities by 2% or less, with a coefficient's size taken as at least 86 μV/K and at most 500.", "The undoped values hang on the gap, and the coefficient above all on the assumption that electrons and holes have the same relaxation time. At 600 K they hold only for a perfect crystal, since a real one's defects can outnumber so few carriers. At 300 K so few carriers cross the gap that they aren't given.", "A null Seebeck coefficient at one doping is where the Fermi level would lie over 0.5 eV beyond the gap, which wasn't calculated.", "The highest power factor is sought among the dopings of 10¹⁷ to 10²¹ per cm³ that give the coefficient the carriers' own sign, and leave the Fermi level within 0.5 eV of the gap. At 300 and 600 K its coefficient is under 100 μV/K in size, so the carriers' own conduction of heat would leave a poor thermoelectric.", "The remaining notes are on the crystal's structure and ground state.", "At its size, the gap in r²SCAN+rVV10 is typically 20 to 40% too narrow, by our tests, and can be under half the real one."]}, "run_times": {"this_property": ["r²SCAN single point (26 atoms, 12 k-points): 13 s on 4 vCPUs (AMD EPYC).", "r²SCAN single point (26 atoms, 81 k-points): 13 s on 16 vCPUs (AMD EPYC).", "r²SCAN single point with band energies, 3 runs (26 atoms, 40 k-points): from 12 s (bands at 15 k-points) to 29 s (bands at 71 k-points) on 16 vCPUs (AMD EPYC), summing to 55 s.", "r²SCAN+SOC single point with band energies, 3 runs (26 atoms, 32 k-points): from 49 s (bands at 20 k-points) to 2.5 min (bands at 96 k-points) on 16 vCPUs (AMD EPYC), summing to 4.8 min.", "r²SCAN+SOC single point with band energies (26 atoms, 32 k-points, bands at 114 k-points): 9.2 min on 16 vCPUs (Intel Xeon).", "BoltzTraP2, band interpolation and Boltzmann transport, 3 runs (26 atoms, 21 bands): from 12 s (266 irreducible k-points) to 13 s (218 irreducible k-points) on 4 vCPUs (AMD EPYC), summing to 37 s.", "Together these used 4.1 vCPU-hours."]}}